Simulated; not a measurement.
{"formula": "NaLiAs2S4", "space_group": "P1", "property": "band gap under pressure", "method": {"name": "r²SCAN, from cells of slightly less and more volume with the shape and atoms relaxed, at 0 K", "program": "dft", "known_error": "In our tests of r²SCAN on nine mostly stiff crystals without moments, the gap's dE/d ln V was on average 1.0 eV from the measured one and its dE/dP 7 meV per GPa, though a soft crystal's error per GPa can be many times that."}, "notes": ["The remaining notes are on the crystal's structure and ground state.", "The gap in r²SCAN is typically 20 to 30% too narrow, by our tests."], "structure": {"cell": {"a": 5.515, "b": 5.639, "c": 6.629, "alpha": 67.3, "beta": 68.73, "gamma": 89.73}, "sites": [["Na", "1a", 0, 0, 0], ["Li", "1a", 0.4954, 0.4662, 0.0154], ["As", "1a", 0.3216, 0.7432, 0.4414], ["As", "1a", 0.8242, 0.3166, 0.4348], ["S", "1a", 0.2186, 0.3178, 0.4931], ["S", "1a", 0.4757, 0.9533, 0.0558], ["S", "1a", 0.6965, 0.6673, 0.5321], ["S", "1a", 0.9656, 0.4796, 0.0487]], "relaxed_in": "r²SCAN", "starting_structure": "a calculated one from the Materials Project"}, "values": {"gap_slope_with_pressure_meV_per_GPa": -142, "gap_slope_with_log_volume_eV": 3.2, "least_direct_gap_slope_with_log_volume_eV": 2.89, "hydrostatic_bulk_modulus_GPa": 22.6}, "ground_state": {"method": "r²SCAN", "program": "dft", "energy_above_hull_meV_per_atom": 6, "band_gap_eV": 1.6, "magnetic_order": "none"}, "notes_on_the_results": {"notes": ["With 2% less and more volume (steps of 0.02 in ln V), and the shape and atoms relaxed, the pressure changes by +0.48 and −0.42 GPa, which is a bulk modulus of 22.6 GPa. Each 1% of volume changes a by 0.23%, b by 0.39% and c by 0.34%, and the angles too.", "The r²SCAN gap changes by −65 meV when squeezed and by +63 meV when stretched, so dE/d ln V is 3.20 eV and dE/dP is −142.1 meV per GPa.", "The least direct gap changes by −59 meV when squeezed and by +57 meV when stretched, so its dE/d ln V is 2.89 eV and its dE/dP is −128.0 meV per GPa."]}, "run_times": {"this_property": ["r²SCAN relaxation in a fixed cell, 9 runs (8 atoms, 294 k-points): from 18 s (5 steps) to 89 s (8 steps) on 16 vCPUs, summing to 8.3 min.", "r²SCAN single point with band energies, 3 runs (8 atoms): from 34 s (4×4×4 k-mesh, bands at 96 k-points) to 37 s (4×4×4 k-mesh, bands at 110 k-points) on 4 vCPUs (Intel Xeon), summing to 1.8 min.", "Together these used 2.3 vCPU-hours."]}}